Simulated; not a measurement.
{"formula": "CsAuGa2", "space_group": "Cmcm", "property": "Bader charges", "method": {"name": "r²SCAN, with Bader's analysis of the density", "program": "our DFT code", "known_error": "In our tests on over 100 crystals, our DFT code's and VASP's mean charges of an element differed by 0.01 e in the median, and by about 0.3 e at most, in perchlorates, where our DFT code's match a calculation with all the electrons."}, "notes": ["A Bader charge is not an oxidation state: in a salt it's usually smaller, and in an alloy it also counts how the atoms share the space.", "Our own script averages the atoms' charges, and gives any maximum of the density on a bond between two like atoms of a non-metal or metalloid to those atoms.", "Electrons between the atoms, as in an electride, count as an atom's unless the density has a maximum there.", "The values leave out spin–orbit coupling."], "structure": {"cell": {"a": 4.34, "b": 14.012, "c": 7.647}, "sites": [["Cs", "4c", 0, 0.0352, 0.25], ["Au", "4c", 0, 0.7701, 0.25], ["Ga", "8f", 0, 0.3057, 0.0641]], "relaxed_in": "r²SCAN", "starting_structure": "a calculated one from the Alexandria database"}, "values": {"mean_charges_e": {"Cs": 0.69, "Au": -1.04, "Ga": 0.17}, "mean_basin_volumes_Å3": {"Cs": 39.2, "Au": 28.6, "Ga": 24.2}}, "ground_state": {"method": "r²SCAN", "program": "our DFT code", "energy_above_hull_meV_per_atom": 35, "magnetic_order": "none"}, "run_times": {"this_property": ["Our DFT code, r²SCAN single point with Bader charges (8 atoms, 384 k-points): 45 s on 4 vCPUs (Intel Xeon)."]}}